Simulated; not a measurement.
{"formula": "PbMnCr2O8", "space_group": "C2/m", "property": "relaxed structure and formation energy", "method": {"name": "r²SCAN+U (U = 1.7 eV on Mn and 1 eV on Cr)", "program": "dft", "known_error": "On oxides and halides with a U in our tests, it missed measured formation enthalpies by 0.03 eV per atom and volumes by 1% on average. Its competing phases and elements may have used any of our builds. Put on one zero, their energies agreed within 0.13 meV per atom in nine of ten, but about one magnetic run in fifty ended in another state."}, "notes": ["A learned potential took the relaxation's first steps, and DFT finished it. No distortion of lower symmetry was looked for, except any that an order of spins or orbitals brings, so the crystal may be unstable against one.", "The values with spin–orbit coupling rest on a further run, with no atom moved and the spins started along c. All the others leave it out. In our tests on four compounds of Pb, formation energies lay 0.12 eV per atom below measured enthalpies on average without the coupling, and 0.03 below with it.", "The hull is built from a list of measured and predicted phases of these elements, in the same method. Most of those were relaxed by a learned potential and then loosely by DFT, which in a few left the potential's cell as it was.", "The energies of the metals with a U, and of O₂, F₂ and Cl₂, each have a shift that is fitted to measured formation enthalpies.", "A label such as O1 counts that element's sites, in the structure's order.", "Through its 6 O, Pb shares edges with 2 Mn, and corners with 6 Cr. Through its 6 O, Mn shares edges with 2 Pb, and corners with 6 Cr. Through its 4 O, Cr shares corners with 3 Pb and 3 Mn.", "The formation energy is relative to fcc Pb, Mn's fitted energy, Cr's fitted energy and O₂'s fitted energy.", "Our list of phases has no other structure of this formula, so none was compared.", "Its gap is called direct or indirect in the zone of the magnetic cell, which is twice as large as the crystal's primitive cell and folds its bands.", "In our tests on oxides, the gap in r²SCAN with a U missed measured ones by 0.5 eV on average, and was about as often too wide as too narrow.", "r²SCAN+U can choose the wrong magnetic order, or give one to a crystal that really has none."], "structure": {"cell": {"a": 8.597, "b": 5.638, "c": 7.299, "beta": 92.15}, "sites": [["Pb", "2a", 0, 0, 0], ["Mn", "2c", 0, 0, 0.5], ["Cr", "4i", 0.3677, 0, 0.7276], ["O", "4i", 0.2372, 0, 0.5617], ["O", "4i", 0.2875, 0, 0.9262], ["O", "8j", 0.0239, 0.2551, 0.287]], "relaxed_in": "r²SCAN+U (U = 1.7 eV on Mn and 1 eV on Cr)", "before_relaxation": {"source": "a calculated one from the Alexandria database", "space_group": "C2/m", "cell": {"a": 8.89, "b": 5.72, "c": 7.393, "beta": 91.12}, "sites": [["Pb", "2a", 0, 0, 0], ["Mn", "2c", 0, 0, 0.5], ["Cr", "4i", 0.3606, 0, 0.7309], ["O", "4i", 0.2322, 0, 0.5681], ["O", "4i", 0.2804, 0, 0.9305], ["O", "8j", 0.0325, 0.2549, 0.2848]]}}, "values": {"formation_energy_eV_per_atom": -1.78, "energy_above_hull_meV_per_atom": 44, "band_gap_eV": 1.39, "gap_is_direct": true, "least_direct_gap_eV": 1.39, "density_g_per_cm3": 4.64, "volume_Å3_per_atom": 14.73, "magnetic_order": "antiferromagnetic", "kind_of_order_is_decided_in_this_method": true, "net_moment_μB_per_formula_unit": 0.0, "formation_energy_with_spin_orbit_eV_per_atom": -1.75, "band_gap_with_spin_orbit_eV": 1.36, "dimensions_of_bonding": 3, "is_polar": false, "nearest_neighbours_Å": {"Cr–O": 1.62, "Mn–O": 2.07, "Pb–O": 2.54}, "neighbours": {"Pb": "6 O (4 at 2.54 and 2 at 2.55 Å) [PbO₆ octahedron, angles 69 to 111°]", "Mn": "6 O (2 at 2.07 and 4 at 2.13 Å) [MnO₆ octahedron, angles 85 to 95°]", "Cr": "4 O (1 at 1.62, 1 at 1.63 and 2 at 1.67 Å) [CrO₄ tetrahedron]", "O1": "1 Cr at 1.62 Å and 1 Mn at 2.07 Å (Cr–O–Mn 144°)", "O2": "1 Cr at 1.63 Å and 1 Pb at 2.55 Å (Cr–O–Pb 129°)", "O3": "1 Cr at 1.67 Å, 1 Mn at 2.13 Å (Cr–O–Mn 132°) and 1 Pb at 2.54 Å"}, "shortest_distances_of_other_pairs_Å": {"Mn–Cr": 3.48, "Pb–Cr": 3.61, "Pb–Mn": 3.65}, "lowest_mixture_of_other_formulas": [{"formula": "PbCrO4", "space_group": "P2_1/c", "share_of_atoms": 0.5, "formation_energy_eV_per_atom": -1.692, "structure_is_from": "the Materials Project"}, {"formula": "CrO2", "space_group": "P4_2/mnm", "share_of_atoms": 0.25, "formation_energy_eV_per_atom": -2.077, "structure_is_from": "the Materials Project"}, {"formula": "MnO2", "space_group": "P4_2/mnm", "share_of_atoms": 0.25, "formation_energy_eV_per_atom": -1.836, "structure_is_from": "the Materials Project"}], "energy_above_that_mixture_meV_per_atom": 44}, "notes_on_the_results": {"notes": ["Occupations of the d shells' natural orbitals, out of 1 for each spin, with U = 1 eV on Cr and 1.7 eV on Mn: Mn, majority 0.99 × 3, 0.95, 0.93 and minority 0.10 × 2, 0.03 × 3; Cr, 0.45, 0.44, 0.43 × 2, 0.41 in both spins."]}, "run_times": {"relaxation_and_ground_state": ["The learned potential PET-OMat, first guess at the structure, which DFT may not use (12 atoms): 8 s on 4 vCPUs (Intel Xeon).", "r²SCAN+U single point, 7 runs (spin-polarised): from 12 s (12 atoms, 48 k-points, light settings) to 26 s (24 atoms, 24 k-points, light settings) on 4 vCPUs (Intel Xeon), summing to 2.2 min.", "r²SCAN+U single point, 4 runs (spin-polarised): from 6 s (24 atoms, 24 k-points, light settings) to 35 s (24 atoms, 120 k-points) on 16 vCPUs (Intel Xeon), summing to 72 s.", "r²SCAN+U relaxation (12 atoms, 48 k-points, spin-polarised, 7 steps): 7 s on 16 vCPUs (AMD EPYC).", "r²SCAN+U single point with band energies, 3 runs (24 atoms, spin-polarised): from 12 s (24 k-points, bands at 12 k-points) to 30 s (120 k-points, bands at 12 k-points) on 16 vCPUs, summing to 57 s.", "r²SCAN+U+SOC single point with band energies (24 atoms, 24 k-points, bands at 12 k-points): 42 s on 16 vCPUs (Intel Xeon).", "Together these used 57 vCPU-minutes."]}}